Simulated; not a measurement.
{"material": "amorphous Si₅₉Al₄₁ oxynitride with 49% N", "family": "silicate glasses and oxynitrides", "design": {"base": "Si", "second": "Al", "second_percent": 41, "third": null, "third_percent": 0, "fourth": null, "fourth_percent": 0, "nitrogen": 49}, "nominal_atomic_percent": {"Al": 16.79, "N": 28.93, "O": 30.11, "Si": 24.16}, "method": "One cell of this glass, which learned potentials quenched from the melt and DFT then relaxed. One cell's values scatter about the glass's. Springs kept the hot anions from pairing. So fast a quench leaves more disorder than a real glass has, and the composition may really crystallise or unmix. VASP then calculated the cells in r²SCAN+rVV10 at one k-point, without spin. A cell counts as relaxed if no force is over 0.15 eV/Å. A learned potential proposes how the ions follow a strain or a field, and directions in which it slides are pinned. That can leave one cell's modulus a fifth too high. The moduli are Voigt's averages, an upper bound. Neighbours are counted within 1.32 times the cation's usual distance to its three nearest anions, and their means are over the cations. The mean bond length averages each kind of bond's median. The formation energy is from the elements' crystals and molecules, whose runs had their own cutoff and k-meshes, with no correction. The electrons' responses are plain r²SCAN's. The spectrum is of independent electrons on a finer mesh, with the empty bands raised by HSE06's shift. Tauc's line is fitted where α is 30,000 to 200,000 per cm, and no gap is given where it ends well below the cells' lowest transitions. The index is at 633 nm, from ε∞ in a finite field, with that spectrum's dispersion.", "check_against_measurements": {"summary": "Against measurements on dense films and bulk glasses of oxides and oxynitrides, this method's mean error, and its root-mean-square error in a change, were: density 1% low and 5% (45 cases); Young's modulus 18% low and 21% (29 cases); index 1% high and 3% (34 cases); dielectric constant κ 3% low and 37% (76 cases); Tauc gap 13% low and 23% (31 cases, and 1 with no value). Over amorphous materials of all sorts, they were 1% high and 2% for 50 bond lengths, and 1% high and 13% for 53 coordination numbers. No formation energy or thermal conductivity was compared.", "properties": {"density": {"bar": "met", "least_change_taken_as_resolved": "12%"}, "Young's modulus": {"bar": "missed, with an error in a change of 21% (23% among films), against a bar of 11% and 64% for predicting no change", "least_change_taken_as_resolved": "26%"}, "refractive index": {"bar": "missed, with an error in a change of 4.1% among films, against a bar of 3.5% and 19% for predicting no change", "least_change_taken_as_resolved": "7%"}, "dielectric constant κ": {"bar": "missed, with an error in a change of 37% (45% among films), against a bar of 15% and 90% for predicting no change", "least_change_taken_as_resolved": "57%"}, "Tauc gap": {"bar": "missed, with an error in a change of 23%, against a bar of 9% and 39% for predicting no change", "least_change_taken_as_resolved": "26%"}, "mean bond length": {"bar": "missed, with an error in a change of 2.7% among films, against a bar of 2% and 22% for predicting no change", "least_change_taken_as_resolved": "4%"}, "mean coordination number": {"bar": "missed, with an error in a change of 13% (15% among films), against a bar of 10% and 69% for predicting no change", "least_change_taken_as_resolved": "17%"}}}, "atoms_in_the_cell": {"Al": 17, "N": 29, "O": 30, "Si": 24}, "density_g_per_cm3": 2.79, "youngs_modulus_gpa": 153.144, "mean_coordination": 4.024, "mean_bond_length_angstrom": 1.755, "formation_energy_ev_per_atom": -2.032, "static_dielectric_constant": 7.11, "refractive_index": 1.787, "tauc_gap_ev": 4.764, "bulk_modulus_gpa": 107.28, "shear_modulus_gpa": 60.671, "electronic_dielectric_constant": 3.124, "hse06_gap_between_levels_at_gamma_ev": 3.989, "failures": [], "structure_from_the_learned_potential": {"cubic_cell_side_angstrom": 10.639, "positions_angstrom": {"Al": [[9.995, 9.467, 1.566], [7.411, 4.277, 3.218], [7.284, 9.073, 2.964], [9.689, 1.891, 0.178], [10.184, 10.54, 6.062], [4.942, 7.975, 6.776], [1.88, 3.213, 3.863], [6.17, 5.033, 7.128], [7.702, 7.527, 0.21], [4.381, 0.91, 10.043], [4.839, 6.722, 9.847], [0.961, 4.301, 0.514], [4.806, 0.298, 2.548], [7.286, 2.277, 9.06], [3.727, 3.332, 9.83], [0.193, 0.742, 3.055], [2.098, 0.964, 7.854]], "N": [[8.606, 8.285, 1.669], [8.65, 5.99, 10.377], [5.502, 9.204, 2.417], [3.154, 8.326, 7.347], [2.404, 8.132, 4.562], [2.669, 2.706, 5.454], [5.423, 2.476, 10.319], [0.866, 5.681, 9.463], [2.307, 3.126, 0.275], [2.277, 5.242, 7.087], [6.176, 1.561, 2.445], [3.634, 5.204, 9.618], [5.965, 7.105, 0.544], [3.378, 3.437, 2.691], [8.27, 2.776, 3.806], [9.832, 5.212, 7.741], [6.735, 0.813, 8.148], [10.257, 1.067, 4.707], [3.175, 7.673, 10.084], [9.939, 3.655, 0.73], [5.263, 6.552, 8.008], [5.922, 9.461, 6.91], [3.205, 5.233, 4.545], [4.178, 6.566, 2.694], [4.565, 4.251, 6.973], [2.558, 0.105, 6.27], [9.333, 2.964, 6.418], [4.681, 9.839, 9.419], [8.578, 5.533, 2.53]], "O": [[7.302, 3.912, 8.121], [8.937, 9.696, 6.966], [8.098, 10.547, 3.25], [7.803, 1.727, 0.136], [0.294, 0.897, 7.415], [7.56, 5.205, 6.068], [0.228, 3.679, 4.175], [3.689, 0.903, 1.166], [9.895, 0.618, 1.549], [7.222, 3.896, 1.309], [0.572, 9.064, 5.726], [9.694, 7.709, 8.643], [0.641, 1.216, 10.165], [9.708, 10.101, 9.441], [7.438, 8.87, 9.233], [1.765, 5.783, 1.137], [0.921, 3.181, 8.074], [3.341, 1.773, 8.841], [7.739, 7.731, 4.002], [9.175, 2.273, 8.966], [4.838, 1.407, 6.305], [3.846, 0.595, 3.95], [5.759, 4.531, 3.58], [0.698, 9.162, 0.485], [10.378, 7.228, 3.736], [6.989, 0.867, 5.205], [0.413, 9.571, 3.088], [1.567, 1.767, 2.657], [4.846, 7.279, 5.227], [1.94, 10.038, 8.987]], "Si": [[3.512, 1.212, 5.395], [3.203, 4.227, 5.939], [0.881, 4.826, 7.935], [8.708, 4.775, 0.997], [6.55, 2.379, 1.003], [7.402, 1.314, 3.678], [3.244, 8.926, 8.956], [4.23, 4.79, 3.185], [3.807, 5.472, 7.902], [0.759, 8.384, 4.169], [2.777, 2.286, 1.611], [6.157, 0.501, 6.524], [3.589, 6.911, 4.311], [2.341, 9.093, 6.066], [9.707, 2.673, 4.737], [8.557, 4.351, 7.015], [2.288, 6.254, 10.331], [6.168, 9.881, 8.543], [8.865, 7.087, 3.04], [10.198, 2.322, 7.734], [5.137, 7.669, 1.884], [9.814, 6.181, 9.169], [0.606, 10.279, 9.995], [8.938, 9.114, 8.438]]}}, "structure_relaxed_by_dft": {"cubic_cell_side_angstrom": 10.631, "positions_angstrom": {"Al": [[9.994, 9.453, 1.569], [7.397, 4.279, 3.211], [7.28, 9.075, 2.955], [9.681, 1.888, 0.175], [10.167, 10.539, 6.058], [4.949, 7.963, 6.768], [1.88, 3.214, 3.855], [6.166, 5.033, 7.131], [7.698, 7.519, 0.21], [4.381, 0.907, 10.042], [4.841, 6.709, 9.838], [0.97, 4.291, 0.528], [4.792, 0.295, 2.548], [7.275, 2.276, 9.064], [3.725, 3.326, 9.802], [0.199, 0.744, 3.046], [2.091, 0.969, 7.859]], "N": [[8.599, 8.275, 1.67], [8.644, 5.985, 10.369], [5.497, 9.196, 2.411], [3.155, 8.305, 7.354], [2.396, 8.121, 4.569], [2.67, 2.699, 5.442], [5.422, 2.482, 10.307], [0.869, 5.688, 9.452], [2.301, 3.115, 0.251], [2.273, 5.233, 7.079], [6.162, 1.564, 2.448], [3.624, 5.208, 9.613], [5.961, 7.093, 0.547], [3.367, 3.442, 2.68], [8.264, 2.783, 3.804], [9.82, 5.196, 7.746], [6.736, 0.815, 8.143], [10.257, 1.073, 4.7], [3.184, 7.674, 10.097], [9.938, 3.652, 0.731], [5.268, 6.548, 8.003], [5.921, 9.455, 6.904], [3.204, 5.227, 4.547], [4.158, 6.563, 2.684], [4.563, 4.254, 6.973], [2.567, 0.102, 6.282], [9.322, 2.953, 6.418], [4.688, 9.834, 9.42], [8.565, 5.531, 2.528]], "O": [[7.293, 3.908, 8.127], [8.921, 9.69, 6.952], [8.09, 10.549, 3.227], [7.797, 1.717, 0.144], [0.293, 0.889, 7.407], [7.551, 5.19, 6.06], [0.232, 3.687, 4.182], [3.685, 0.901, 1.161], [9.901, 0.614, 1.537], [7.222, 3.892, 1.313], [0.573, 9.069, 5.732], [9.697, 7.7, 8.613], [0.636, 1.219, 10.138], [9.701, 10.086, 9.432], [7.437, 8.859, 9.224], [1.75, 5.786, 1.142], [0.923, 3.177, 8.066], [3.348, 1.767, 8.829], [7.718, 7.732, 3.998], [9.163, 2.269, 8.966], [4.848, 1.416, 6.277], [3.829, 0.567, 3.948], [5.749, 4.533, 3.573], [0.701, 9.145, 0.481], [10.356, 7.226, 3.751], [7.011, 0.866, 5.211], [0.414, 9.563, 3.09], [1.567, 1.774, 2.65], [4.838, 7.289, 5.214], [1.939, 10.028, 8.98]], "Si": [[3.508, 1.204, 5.391], [3.205, 4.213, 5.938], [0.88, 4.824, 7.928], [8.71, 4.771, 1.0], [6.541, 2.378, 1.006], [7.397, 1.321, 3.676], [3.253, 8.922, 8.963], [4.218, 4.789, 3.179], [3.798, 5.477, 7.895], [0.753, 8.378, 4.177], [2.772, 2.295, 1.596], [6.161, 0.501, 6.52], [3.583, 6.903, 4.304], [2.346, 9.083, 6.074], [9.702, 2.676, 4.734], [8.548, 4.34, 7.014], [2.288, 6.257, 10.33], [6.167, 9.875, 8.534], [8.848, 7.081, 3.041], [10.189, 2.316, 7.735], [5.117, 7.666, 1.872], [9.809, 6.178, 9.162], [0.607, 10.27, 9.986], [8.93, 9.103, 8.423]]}}, "run_times": ["melt and quench on the learned potential PET-MAD-S 1.6 (with VASP's single points, to correct its pressure), 6 runs (98 to 100 atoms): 4,828 to 5,605 s each on 4 vCPUs (AMD EPYC).", "r²SCAN+rVV10 relaxation in VASP, 6 runs (98 to 100 atoms): 164 to 271 s each on 16 vCPUs (AMD EPYC, Intel Xeon).", "r²SCAN response to a field in VASP, 4 runs (98 to 100 atoms): 365 to 1,115 s each on 16 vCPUs (AMD EPYC, Intel Xeon).", "r²SCAN+rVV10 force constants in VASP, 4 runs (98 to 100 atoms): 310 to 391 s each on 16 vCPUs (AMD EPYC, Intel Xeon).", "r²SCAN+rVV10 elastic constants in VASP, 6 runs (98 to 100 atoms): 444 to 732 s each on 16 vCPUs (AMD EPYC, Intel Xeon).", "HSE06 levels in VASP, 4 runs (98 to 100 atoms): 71 to 93 s each on 16 vCPUs (AMD EPYC, Intel Xeon).", "r²SCAN optical spectrum in VASP, 4 runs (98 to 100 atoms): 349 to 726 s each on 16 vCPUs (AMD EPYC)."]}